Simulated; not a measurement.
{"formula": "Y7C2NI12", "space_group": "P-1", "property": "Bader charges", "method": {"name": "r²SCAN+rVV10, with Bader's analysis of the density", "program": "our DFT code", "known_error": "In our tests on over 100 crystals, our DFT code's and VASP's mean charges of an element differed by 0.01 e in the median, and by about 0.3 e at most, in perchlorates, where our DFT code's match a calculation with all the electrons."}, "notes": ["Sites are numbered by element in the order of the structure's list, and are given only where an element's atoms differ by 0.05 e or more.", "A Bader charge is not an oxidation state: in a salt it's usually smaller, and in an alloy it also counts how the atoms share the space.", "Our own script averages the atoms' charges, and gives any maximum of the density on a bond between two like atoms of a non-metal or metalloid to those atoms.", "The values leave out spin–orbit coupling.", "The remaining notes are on the crystal's structure and ground state.", "The gap of a halide in r²SCAN+rVV10 is typically 25 to 35% too narrow, by our tests."], "values": {"mean_charges_e": {"Y": 1.9, "C": -1.54, "N": -1.82, "I": -0.7}, "charges_of_unlike_sites_e": {"Y1": 1.9, "Y2": 1.87, "Y3": 2.01, "Y4": 1.87, "Y5": 1.91, "Y6": 1.86, "Y7": 1.86, "I1": -0.7, "I2": -0.67, "I3": -0.71, "I4": -0.66, "I5": -0.71, "I6": -0.7, "I7": -0.75, "I8": -0.72, "I9": -0.69, "I10": -0.67, "I11": -0.68, "I12": -0.72}, "mean_basin_volumes_Å3": {"Y": 15.7, "C": 16.2, "N": 15.0, "I": 49.0}}, "structure": {"cell": {"a": 9.733, "b": 10.329, "c": 16.775, "alpha": 101.3, "beta": 92.84, "gamma": 112.81}, "sites": [["Y", "2i", 0.0188, 0.43, 0.1793], ["Y", "2i", 0.0492, 0.25, 0.6906], ["Y", "2i", 0.1432, 0.4516, 0.9802], ["Y", "2i", 0.1617, 0.5415, 0.3874], ["Y", "2i", 0.2198, 0.761, 0.1495], ["Y", "2i", 0.3702, 0.8876, 0.357], ["Y", "2i", 0.439, 0.568, 0.2358], ["C", "2i", 0.1365, 0.6808, 0.2843], ["C", "2i", 0.2566, 0.6384, 0.2662], ["N", "2i", 0.0593, 0.5487, 0.0842], ["I", "2i", 0.0449, 0.139, 0.8509], ["I", "2i", 0.0655, 0.7549, 0.6963], ["I", "2i", 0.112, 0.3993, 0.5489], ["I", "2i", 0.1602, 0.0322, 0.4136], ["I", "2i", 0.2064, 0.8255, 0.9692], ["I", "2i", 0.2296, 0.2862, 0.109], ["I", "2i", 0.2913, 0.5344, 0.8123], ["I", "2i", 0.3222, 0.1498, 0.662], ["I", "2i", 0.3756, 0.8016, 0.5208], ["I", "2i", 0.4093, 0.4267, 0.376], ["I", "2i", 0.4553, 0.0636, 0.2307], ["I", "2i", 0.4767, 0.6825, 0.0745]], "relaxed_in": "r²SCAN+rVV10", "starting_structure": "a measured one from the Crystallography Open Database"}, "ground_state": {"method": "r²SCAN+rVV10", "program": "our DFT code", "energy_above_hull_meV_per_atom": 0, "magnetic_order": "none"}, "run_times": {"this_property": ["Our DFT code, r²SCAN+rVV10 single point with Bader charges (44 atoms, 32 k-points): 93 s on 16 vCPUs (AMD EPYC)."]}}